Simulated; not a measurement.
{"formula": "YOF", "space_group": "Pnma", "property": "point defect", "of": {"defect": "C on O's site"}, "method": {"name": "HSE06 supercell at one k-point, with the atoms held where r²SCAN left them after a search in PBEsol, and corrected for its size", "program": "VASP 6.6.1, with our DFT code for the band gap and the permittivities, and pydefect 0.10.1 for the correction"}, "notes": ["Charges from +4 to −2 were calculated, in a supercell of 96 atoms whose images lie 11.0 Å apart. There, at one mean-value k-point, away from Γ, VASP relaxed 22 defect structures with PBEsol, and then, with r²SCAN, the best at each charge that the defect held. A relaxation stops, often at its first step in the second functional, once it is predicted to gain under 4 meV more in the first or 8 meV in the second, and that gain is counted. One that runs out of steps may have up to 50 meV left. The size correction (after Kumagai and Oba) uses a static permittivity of 8.4 to 13.8 by axis.", "The remaining notes are on the crystal's structure and ground state.", "The gap in r²SCAN is typically 20 to 30% too narrow, by our tests."], "caution": "Some of these results are doubtful; see the notes after them.", "values": {"host_band_gap_eV": 6.66, "stable_charges": null, "transition_levels": [{"charges": "+4/+2", "above_valence_band_eV": 2.82, "below_conduction_band_eV": 3.84}, {"charges": "+2/+1", "above_valence_band_eV": 2.87, "below_conduction_band_eV": 3.79}, {"charges": "+1/-1", "above_valence_band_eV": null, "below_conduction_band_eV": null}, {"charges": "-1/-2", "above_valence_band_eV": 4.26, "below_conduction_band_eV": 2.39}]}, "structure": {"cell": {"a": 10.961, "b": 3.697, "c": 4.064}, "sites": [["Y", "4c", 0.1014, 0.25, 0.2467], ["O", "4c", 0.0165, 0.25, 0.7449], ["F", "4c", 0.2736, 0.25, 0.5884]], "relaxed_in": "r²SCAN", "starting_structure": "a calculated one from the Alexandria database"}, "ground_state": {"method": "r²SCAN", "program": "our DFT code", "energy_above_hull_meV_per_atom": 19, "magnetic_order": "none"}, "notes_on_the_results": {"notes": ["VASP then ran HSE06 on seven of the defect's structures and on the perfect cell, with the atoms held. Those are the states that were stable in r²SCAN or might become so, and the hybrid hasn't tested any other charge. The valence-band top is the perfect cell's highest level, moved by r²SCAN's step from its k-point to the true top, and the gap of 6.7 eV is HSE06's by our DFT code.", "The study in r²SCAN has these doubts. The closed shell at a charge of 0 came out unstable beside a stable open one, from whose structure it wasn't started. So a lower form or spin of it may have been missed, and its energy and levels aren't settled. That charge may be the lowest in mid-gap, so the energy there isn't settled. The hybrid ran only on its structures, so a level beside a charge of 0 isn't settled here either.", "As the Fermi level rises through the gap, the defect's charge seems to go from +4 to +2, then +1, then −1, then −2. (+4/+2) lies 2.82 eV above the valence-band top and 3.84 eV below the conduction-band bottom. It takes more than one electron at once, but there the charge +3 lies 0.08 eV higher, so near that a negative U isn't shown. (+2/+1) lies 2.87 eV above the valence-band top and 3.79 eV below the conduction-band bottom. (+1/−1) isn't settled, and came out 3.56 eV above the valence-band top and 3.09 eV below the conduction-band bottom. It takes more than one electron at once (negative U), and there the charge 0 lies 0.49 eV higher. (−1/−2) lies 4.26 eV above the valence-band top and 2.39 eV below the conduction-band bottom.", "Counting from the valence-band top, the study from r²SCAN's energies, in the same gap, has (+4/+2) at 2.72 eV; (+2/+1) at 2.76 eV; (+1/−1) at 3.49 eV; (−1/−2) at 4.28 eV. Not all of that study's levels are settled.", "At a charge of −2, it has 4 Y at 2.19 Å, where O had 4 Y at 2.23 to 2.26 Å. At a charge of −1, with one unpaired electron and 78% of the atoms' spin on one C and one Y, it has 4 Y at 2.19 to 2.29 Å, where O had 4 Y at 2.23 to 2.26 Å. At a charge of +1, with one unpaired electron and 50% of the atoms' spin on one C, it has 1 O at 1.45 Å and 2 Y at 2.35 Å, where O had 4 Y at 2.23 to 2.26 Å (of which 2 Y are now 2.53 Å away), and lies 0.5 Å off the site, and one O atom has moved 0.8 Å towards the defect's site. At a charge of +2, it has 1 O at 1.32 Å and 2 Y at 2.34 to 2.44 Å, where O had 4 Y at 2.23 to 2.26 Å (of which 2 Y are now 2.74 Å away), and lies 0.6 Å off the site, and one O atom has moved 0.8 Å towards the defect's site. At a charge of +4, it has 2 O at 1.31 Å, where O had 4 Y at 2.23 to 2.26 Å (of which 4 Y are now 2.52 to 3.15 Å away), and lies 0.7 Å off the site, and 2 O atoms have moved 0.9 to 1.2 Å towards the defect's site.", "No charge more positive than +4 was calculated, though it may reach one, so a level may be missing. Only the nearest neighbours are listed, so longer bonds may be left out.", "HSE06 often makes so wide a gap too narrow, by a few tenths of an eV or, in the widest, by over 2 eV, so levels may lie further from one edge or both than is given, and one just inside the true gap may be missed.", "The remaining notes are on the crystal's structure and ground state.", "The crystal lies 19 meV per atom above another structure of this formula, a measured one (COD 2106385) in space group R-3m."], "on_the_method": {"known_error": "Only two deep acceptors' levels were checked, which were 0.06 and 0.13 eV deeper than measured."}}, "run_times": {"this_property": ["Our DFT code, r²SCAN single point (12 atoms, 60 k-points): 7 s on 4 vCPUs (AMD EPYC).", "Our DFT code, HSE06 single point (12 atoms, 36 k-points): 25 s on 16 vCPUs (AMD EPYC).", "Our DFT code, r²SCAN single point with band energies (12 atoms, 120 k-points, bands at 4 k-points): 13 s on 4 vCPUs (AMD EPYC).", "Our DFT code, r²SCAN DFPT Γ-point phonons, permittivity and Born charges with their ground state (12 atoms, 60 k-points, further k-points of its own for the field's response): 19 s on 16 vCPUs (AMD EPYC).", "pydefect, finite-size charge corrections, 31 runs: 2 to 3 s each on 4 vCPUs, summing to 79 s.", "Its runs, timed or not, include those on the perfect crystal, and the semilocal search for the defect's structures."]}}